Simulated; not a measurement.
{"formula": "SrHfRh", "space_group": "P4/nmm", "property": "Bader charges", "method": {"name": "r²SCAN, with Bader's analysis of the density", "program": "our DFT code", "known_error": "In our tests on over 100 crystals, our DFT code's and VASP's mean charges of an element differed by 0.01 e in the median, and by about 0.3 e at most, in perchlorates, where our DFT code's match a calculation with all the electrons."}, "notes": ["A Bader charge is not an oxidation state: in a salt it's usually smaller, and in an alloy it also counts how the atoms share the space.", "Our own script averages the atoms' charges, and gives any maximum of the density on a bond between two like atoms of a non-metal or metalloid to those atoms.", "Electrons between the atoms, as in an electride, count as an atom's unless the density has a maximum there.", "The values leave out spin–orbit coupling."], "values": {"mean_charges_e": {"Sr": 1.24, "Hf": 1.27, "Rh": -2.51}, "mean_basin_volumes_Å3": {"Sr": 24.5, "Hf": 17.3, "Rh": 40.8}}, "structure": {"origin_choice": 2, "cell": {"a": 4.51, "c": 8.114}, "sites": [["Sr", "2c", 0.25, 0.25, 0.3463], ["Hf", "2a", 0.75, 0.25, 0], ["Rh", "2c", 0.25, 0.25, 0.8287]], "relaxed_in": "r²SCAN", "starting_structure": "a calculated one from the Alexandria database"}, "ground_state": {"method": "r²SCAN", "program": "our DFT code", "energy_above_hull_meV_per_atom": 123, "magnetic_order": "none"}, "run_times": {"this_property": ["Our DFT code, r²SCAN single point with Bader charges (6 atoms, 512 k-points): 33 s on 4 vCPUs (Intel Xeon)."]}}